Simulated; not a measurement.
{"formula": "V2IrB2", "space_group": "Pnnm", "property": "relaxed structure and formation energy", "method": {"name": "r²SCAN", "program": "dft", "known_error": "On alloys and other crystals with few anions or none in our tests, it missed measured formation enthalpies by 0.05 eV per atom and volumes by 1.5% on average. Its competing phases and elements may have used one too. Put on one zero, their energies agreed within 0.13 meV per atom in nine of ten, but about one magnetic run in fifty ended in another state."}, "notes": ["A learned potential took the relaxation's first steps, and DFT finished it. No distortion of lower symmetry was looked for, except any that an order of spins or orbitals brings, so the crystal may be unstable against one.", "The values with spin–orbit coupling rest on a further run, with no atom moved. All the others leave it out.", "The hull is built from a list of measured and predicted phases of these elements, in the same method. Most of those were relaxed by a learned potential and then loosely by DFT, which in a few left the potential's cell as it was.", "In our tests the cohesive energies of 22 transition metals missed by 0.4 eV per atom on average, and a compound carries its elements' errors in proportion.", "The states at the Fermi level are averaged over about 0.1 eV.", "A label such as V1 counts that element's sites, in the structure's order.", "The formation energy is relative to bcc V, fcc Ir and α-rhombohedral B.", "Our list of phases has no other structure of this formula, so none was compared."], "values": {"formation_energy_eV_per_atom": -0.754, "energy_above_hull_meV_per_atom": 50, "cohesive_energy_eV_per_atom": 6.52, "band_gap_eV": 0.0, "states_at_fermi_level_per_eV_per_atom": 0.5, "unenhanced_sommerfeld_coefficient_mJ_per_K2_per_mol_of_atoms": 1.17, "density_g_per_cm3": 10.37, "volume_Å3_per_atom": 10.12, "magnetic_order": "none", "formation_energy_with_spin_orbit_eV_per_atom": -0.755, "band_gap_with_spin_orbit_eV": 0.0, "states_at_fermi_level_with_spin_orbit_per_eV_per_atom": 0.49, "dimensions_of_bonding": 3, "is_polar": false, "nearest_neighbours_Å": {"B–B": 1.78, "Ir–B": 2.15, "V–B": 2.24}, "neighbours": {"V1": "7 B at 2.24 to 2.46 Å, 3 Ir (2 at 2.65 and 1 at 2.76 Å) and 7 V at 2.72 to 3.07 Å", "V2": "5 B (2 at 2.25, 2 at 2.27 and 1 at 2.54 Å), 5 Ir (2 at 2.70, 2 at 2.72 and 1 at 2.78 Å) and 6 V at 2.72 to 3.07 Å", "Ir": "3 B (2 at 2.15 and 1 at 2.27 Å), 3 Ir (1 at 2.65 and 2 at 3.07 Å) and 8 V at 2.65 to 2.78 Å", "B1": "1 B at 1.78 Å, 2 Ir at 2.15 Å and 6 V at 2.25 to 2.54 Å", "B2": "2 B at 1.78 and 1.79 Å (116° apart), 6 V (2 at 2.24, 2 at 2.27 and 2 at 2.28 Å) and 1 Ir at 2.27 Å"}, "lowest_mixture_of_other_formulas": [{"formula": "V3B4", "space_group": "P-4m2", "share_of_atoms": 0.467, "formation_energy_eV_per_atom": -0.882, "structure_is_from": "our own calculations"}, {"formula": "VIr3", "space_group": "P6_3/mmc", "share_of_atoms": 0.267, "formation_energy_eV_per_atom": -0.554, "structure_is_from": "the Materials Project"}, {"formula": "VB", "space_group": "Cmcm", "share_of_atoms": 0.267, "formation_energy_eV_per_atom": -0.917, "structure_is_from": "the Materials Project"}], "energy_above_that_mixture_meV_per_atom": 50}, "structure": {"cell": {"a": 7.134, "b": 9.226, "c": 3.074}, "sites": [["V", "4g", 0.0737, 0.1397, 0], ["V", "4g", 0.3153, 0.8677, 0], ["Ir", "4g", 0.1274, 0.6043, 0], ["B", "4g", 0.3755, 0.2678, 0], ["B", "4g", 0.3854, 0.4604, 0]], "relaxed_in": "r²SCAN", "before_relaxation": {"source": "a calculated one from the Materials Project", "space_group": "Pnnm", "cell": {"a": 7.213, "b": 9.293, "c": 3.072}, "sites": [["V", "4g", 0.0742, 0.1392, 0], ["V", "4g", 0.3128, 0.867, 0], ["Ir", "4g", 0.1267, 0.6043, 0], ["B", "4g", 0.3777, 0.2686, 0], ["B", "4g", 0.3864, 0.46, 0]]}}, "notes_on_the_results": {"notes": ["The VIr₃ in the mixture lies 19 meV per atom below a measured form, which is in space group Pm-3m (COD 1538096).", "The relaxed crystal is itself among the listed phases, one from the Materials Project, and the Materials Project or the COD lists a sample in its space group.", "No lower state came from starting with parallel or opposed spins. The first, coarse run had moments, which died in the relaxation."]}, "run_times": {"relaxation_and_ground_state": ["r²SCAN single point, 4 runs (20 atoms): from 10 s (180 k-points, light settings) to 15 s (162 k-points, light settings) on 4 vCPUs (AMD EPYC), summing to 52 s.", "r²SCAN single point, 9 runs: from 8 s (20 atoms, 162 k-points, spin-polarised, light settings) to 43 s (40 atoms, 90 k-points, spin-polarised, light settings) on 16 vCPUs (AMD EPYC), summing to 2.8 min.", "r²SCAN relaxation, 2 runs (20 atoms, 192 k-points, spin-polarised, 8 steps): 35 to 40 s each on 16 vCPUs (AMD EPYC).", "r²SCAN single point with band energies (20 atoms, 216 k-points, bands at 222 k-points): 23 s on 16 vCPUs (AMD EPYC).", "r²SCAN single point with density of states (20 atoms, 108 k-points, 864-point k-mesh for the density of states): 13 s on 16 vCPUs (AMD EPYC).", "r²SCAN+SOC single point with density of states (20 atoms, 108 k-points, 864-point k-mesh for the density of states): 59 s on 16 vCPUs (AMD EPYC).", "Together these used 93 vCPU-minutes."]}}